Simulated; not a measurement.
{"title": "Selective deposition: binding and first reactions of EtSH [ethanethiol] on bare Ru(0001)", "notation": "A star marks what is bound to the surface.", "series": [{"series": "Selective deposition: EtSH [ethanethiol] on each surface", "what_changes": "the surface"}, {"series": "Selective deposition: each inhibitor on bare Ru(0001)", "what_changes": "the inhibitor"}], "method": {"slab": "The slab was cut from the bulk crystal, with 4 atomic layers. The lowest 2 are held at the bulk's places. For this record DFT relaxed all but the 32 held atoms of the slab's 64 (Ru₆₄), in a periodic cell of 10.79 by 10.79 Å at 120° (1.01 nm²) that is 25 Å high.", "dft": "Plane-wave PAW DFT, with a cutoff of 510 eV (around which the plane waves fade out), a 3×3 mesh of k-points shifted from Γ by 0.5 and 0.5 of a step, Gaussian smearing of 0.2 eV and a dipole correction. Each gas is one molecule in a box, at the same cutoff. Structures were converged on r²SCAN+rVV10's own forces, to 0.03 eV/Å unless a doubt says otherwise, by our optimiser, in which a learned potential only chooses the next point. Each energy is then a single point with a search for lower electronic states, magnetic ones included. The values in optB88-vdW, rev-vdW-DF2 and RPBE are such single points on r²SCAN+rVV10's structures, and not those methods' own minima or saddles. RPBE has no dispersion term, so can put a state that dispersion binds, as it does a large adsorbed molecule, far too high.", "search_for_poses": "Poses of the whole molecule were proposed by the learned potential PET-MAD-S 1.6.0 and another learned potential, from 240 starts and by brief heating. DFT relaxed 6 of the lowest. The bound state is the lowest that stayed whole, of those and of the reactions' own starts, and a lower one may exist.", "search_for_reactions": "The sorts of reaction were chosen by rule, from the molecule's groups and the face's sites. Each was searched with the potential PET-MAD (PET-MAD-S 1.6, learned from r²SCAN without spin), with D3(BJ) added, from many docked starts at a few sites of each kind and from the lowest poses, by climbing from half-made bonds and by driving them. DFT followed the likeliest paths of the likeliest sorts, going by their tops and by how firmly their products are held. A product is its own path's, and a lower one may lie at another site. A saddle has a negative curvature in DFT, and was followed down on both sides. No barrier was searched for between the gas, the bound state and a path's own start. A lower path, or another reaction altogether, may exist.", "warnings": "The optimiser's points go through the program's interface for dynamics, which can warn of a trajectory's energy whenever the search jumps to an unrelated structure. A real change of electronic state at a given structure shows against its single point, and is then listed as a doubt.", "states": "All of these are r²SCAN+rVV10's, unless a key names another method. An atom's number is its place in the cell, and a bonded neighbour is any atom within about 1.3 times the sum of the covalent radii, which at a saddle can be a mere contact. Energies count from the surface before the step, with any arriving gas far away. An imaginary wavenumber is from DFT's curvature along a direction that the optimiser's model gave, so its size is a lower limit. Where a molecule has no bound empty level, its LUMO is a state of its box. A d band's centre is taken from 10 eV below the Fermi level to 5 eV above. The dipole is the whole cell's, and is positive where its positive end is on top. Lists of vibrations hold the other atoms still, and so can give a smaller imaginary one. Positions are those of the molecule and the atoms that hold it, with the vacuum along +z."}, "known_errors": ["This method's transition states missed our check against measurements: r²SCAN+rVV10 put 18 of 19, mostly of small molecules on silicon and metals, lower against the gas than experiments do, and was off by 0.38 eV on average (76% of their mean size, or 3.7 decades in a rate at 250 °C), and rev-vdW-DF2 by 0.30 eV (59%). A second check judged r²SCAN+rVV10's mean errors by pass marks that we fixed beforehand. Its measurements are mostly of small molecules, and its desorptions mostly of weakly bound ones, near 200 K. The 55 free-energy barriers to desorption from metals were 22% off, mostly too high, which passes, but is no better than guessing one value for all (rev-vdW-DF2 was 30% off, mostly too low, and misses). Without Au and Ag r²SCAN+rVV10's error is 32%, which would miss. The 31 on bare oxides and graphite were 18% off, which passes (rev-vdW-DF2 was 29% off, and misses). The 20 prefactors of desorption were 1.5 decades off, mostly too high, which only just passes, but is no better than guessing one value for all. The 16 free-energy barriers to a first reaction on metals were 26% off, mostly too low, which misses (rev-vdW-DF2 was 26% off, mostly too low, and misses). The 14 free-energy barriers to a layer's decomposition on metals were 51% off, mostly too high, which misses, and is no better than guessing one value for all (rev-vdW-DF2 was 50% off, and misses). The worst was four times too high, in a perfect layer that left its fragments no free site, and 3 more layers gave no value. The 10 chances that a precursor reacts at a collision were 4.2 decades off, too high in 8, which misses, and is no better than guessing one value for all (rev-vdW-DF2 was 4.0 decades off, too high in 8, and misses). About half of those references are our estimates from the dose that saturates a face, whereas the calculation is for its best site. The 12 chances that H₂ or CH₄ reacts at a collision with a metal were 1.6 decades off, too high in 12, which passes (rev-vdW-DF2 was 1.0 decades off, too high in 10, and passes). The 43 full layers' densities were 27% off, which misses. On metals the outcome was right for 42 of 43 molecules that react on heating, and 18 of 27 that leave whole, which misses. Another 5 of its slowest cases hadn't ended. No rate was checked for a precursor of Mo, Ru or Hf, on a native oxide, or for any precursor on a layer.", "In r²SCAN+rVV10, 39 bound states moved by 0.02 eV on average (1% of the binding), and by 0.2 eV at most. The tops of 34 fastest reactions moved by 0.11 eV (11% of the barrier): four were lower by 0.1 to 0.5 eV, and three were higher, the worst by 0.8 and 1.2 eV. Once a slower reaction's top fell by 0.5 eV, which made it the fastest. Both searches share their potentials and their rules for sites, so they can miss the same path.", "Outside the rates, energies are electronic ones, extrapolated to no smearing, with no zero-point, thermal or entropy terms and no spin–orbit coupling. They hold for this slab and coverage, and the slab's size wasn't varied for this case.", "The face is one ideal slab, without steps, defects or impurities other than any that its description names, and it carries one such molecule in each cell.", "These are calculated steps on ideal slabs, and no forecast of whether or where a film grows, even where the methods agree. A rule that we built on such steps called 22 of 50 published cases of selective deposition rightly (44%), where always saying “no selectivity” gets 25."], "binding": {"value": {"quantity": "adsorption energy, which is negative where it binds. With its sign turned it's the barrier to desorption, if none lies in the way of adsorption", "eV": {"r²SCAN+rVV10": -1.94, "optB88-vdW": -1.6, "rev-vdW-DF2": -1.69, "RPBE": -0.7}, "agreement": "The slab's 3 methods with dispersion agree on the sign, and span 0.34 eV, or 18% of r²SCAN+rVV10's value. RPBE, without dispersion, has the same sign as r²SCAN+rVV10."}, "relaxed_poses_above_the_lowest_in_r²SCAN+rVV10_eV": "0.00 (it reacted), 0.00 (it reacted), 1.42, 1.42, 1.49, 1.76. These are the relaxations' own energies, before any search for a lower magnetic state.", "held_by": "2 bonds between its S and the face's Ru", "shortest_distances_Å": {"its S to the face's Ru": 2.3}, "states": {"the surface alone": {"bonded_neighbours_Å": {"Ru49": "9 Ru at 2.57 to 2.70", "Ru52": "9 Ru at 2.57 to 2.70"}, "bader_charges_e": {"Ru49": -0.06, "Ru52": -0.06}, "work_function_eV": 5.15, "d_band_centres_from_the_fermi_level_eV": {"Ru49": -1.65, "Ru52": -1.65}, "dipole_e_Å": 0.02}, "the free molecule": {"bonded_neighbours_Å": {"S67": "H73 1.34, C66 1.82"}, "bader_charges_e": {"S67": 0.0}, "homo_lumo_gap_eV": {"r²SCAN+rVV10": 5.41}}, "the bound molecule": {"bonded_neighbours_Å": {"Ru49": "S67 2.31, 9 Ru at 2.62 to 2.76", "Ru52": "S67 2.30, 9 Ru at 2.62 to 2.76", "S67": "H73 1.36, C66 1.84, Ru52 2.30, Ru49 2.31"}, "bader_charges_e": {"Ru49": 0.02, "Ru52": 0.02, "S67": -0.08, "sum over the atoms from the gas": 0.01}, "work_function_eV": 4.01, "dipole_e_Å": 0.65}}, "vibrations": {"method": "r²SCAN+rVV10, harmonic, with imaginary wavenumbers written as negative", "moving_atoms": "C2H6S", "zero_point_energy_less_the_reactants_eV": 0.03, "wavenumbers_per_cm": [3097, 3088, 3068, 3006, 2971, 2440, 1478, 1474, 1429, 1395, 1267, 1244, 1093, 1053, 970, 886, 737, 618, 550, 366, 280, 227, 181, 153, 91, 54, 44]}, "positions_Å": "Ru49 1.33 0.79 12.37; Ru52 2.69 -1.57 12.36; C65 1.55 -2.36 16.13; C66 0.92 -1.14 15.49; S67 2.02 -0.40 14.23; H68 0.87 -2.79 16.87; H69 1.76 -3.12 15.37; H70 2.48 -2.11 16.64; H71 0.01 -1.39 14.94; H72 0.69 -0.34 16.20; H73 2.94 0.08 15.11"}, "reactions": [{"sort": "scission of its S–H bond", "equation": "EtSH → SEt* + H*, by S–H scission", "reacting_bonds": {"where_the_path's_search_began": "with the molecule's H brought to a Ru atom bonded to nine Ru, and its S to a Ru atom bonded to nine Ru", "bonds_to_break": ["S67–H73"], "pairs_that_the_search_drew_together": ["H73–Ru61", "S67–Ru49"]}, "outcome": "One saddle was found on the path.", "values": [{"quantity": "barrier, from the bound molecule to the highest saddle", "eV": {"r²SCAN+rVV10": 0.18, "optB88-vdW": 0.22, "rev-vdW-DF2": 0.19, "RPBE": 0.17}, "agreement": "The slab's 3 methods with dispersion span 0.04 eV, or 22% of r²SCAN+rVV10's value."}, {"quantity": "energy of the highest saddle, from the reactants apart", "eV": {"r²SCAN+rVV10": -1.76, "optB88-vdW": -1.38, "rev-vdW-DF2": -1.5, "RPBE": -0.54}, "agreement": "The slab's 3 methods with dispersion agree on the sign, and span 0.38 eV, or 22% of r²SCAN+rVV10's value. RPBE, without dispersion, has the same sign as r²SCAN+rVV10."}, {"quantity": "reaction energy with all the products on the surface, from the reactants apart", "eV": {"r²SCAN+rVV10": -3.37, "optB88-vdW": -2.85, "rev-vdW-DF2": -3.01, "RPBE": -1.98}, "agreement": "The slab's 3 methods with dispersion agree on the sign, and span 0.52 eV, or 15% of r²SCAN+rVV10's value. RPBE, without dispersion, has the same sign as r²SCAN+rVV10."}], "notes": ["In the potential, 10 of the 42 paths that were found reached the product with no saddle."], "states": [{"state": "the path's start", "is": "a minimum", "energy_eV": -1.94, "lengths_Å": {"S67–H73": 1.36, "H73–Ru61": 3.11, "S67–Ru49": 2.31}, "bonded_neighbours_Å": {"Ru49": "S67 2.31, 9 Ru at 2.63 to 2.76", "Ru61": "9 Ru at 2.55 to 2.75", "S67": "H73 1.36, C66 1.84, Ru50 2.30, Ru49 2.31", "H73": "S67 1.36"}, "bader_charges_e": {"Ru49": 0.02, "Ru61": -0.05, "S67": -0.07, "H73": -0.01, "sum over the atoms from the gas": 0.01}, "work_function_eV": 4.01, "dipole_e_Å": 0.65, "other_bonds_since_the_reactants": "Ru50–S67 formed"}, {"state": "the saddle", "is": "a saddle", "energy_eV": -1.76, "lengths_Å": {"S67–H73": 1.42, "H73–Ru61": 2.17, "S67–Ru49": 2.28}, "imaginary_wavenumber_per_cm": 107, "bonded_neighbours_Å": {"Ru49": "S67 2.28, 9 Ru at 2.61 to 2.79", "Ru61": "9 Ru at 2.57 to 2.78, S67 2.62", "S67": "H73 1.42, C66 1.85, Ru50 2.27, Ru49 2.28, Ru61 2.62", "H73": "S67 1.42"}, "bader_charges_e": {"Ru49": 0.02, "Ru61": -0.03, "S67": -0.15, "H73": -0.03, "sum over the atoms from the gas": -0.04}, "work_function_eV": 3.99, "dipole_e_Å": 0.66, "other_bonds_since_the_reactants": "Ru50–S67 formed"}, {"state": "the path's end", "is": "a minimum", "energy_eV": -3.37, "lengths_Å": {"S67–H73": 3.21, "H73–Ru61": 1.82, "S67–Ru49": 2.29}, "bonded_neighbours_Å": {"Ru49": "S67 2.29, 9 Ru at 2.59 to 2.81", "Ru61": "H73 1.82, S67 2.29, 9 Ru at 2.62 to 2.79", "S67": "C66 1.84, Ru50 2.27, Ru61 2.29, Ru49 2.29", "H73": "Ru61 1.82, Ru60 1.93, Ru57 1.93"}, "bader_charges_e": {"Ru49": 0.05, "Ru61": 0.14, "S67": -0.37, "H73": -0.28, "sum over the atoms from the gas": -0.52}, "work_function_eV": 4.19, "dipole_e_Å": 0.55, "other_bonds_since_the_reactants": "Ru50–S67, Ru57–H73, Ru60–H73 and Ru61–S67 formed"}], "vibrations_at_its_top": {"method": "r²SCAN+rVV10, harmonic, with imaginary wavenumbers written as negative", "moving_atoms": "C2H6S", "zero_point_energy_less_the_reactants_eV": -0.01, "wavenumbers_per_cm": [3113, 3096, 3091, 3040, 3016, 1890, 1483, 1477, 1443, 1397, 1251, 1242, 1068, 1037, 965, 822, 716, 591, 542, 358, 260, 235, 182, 154, 52, 41, -88]}, "positions_Å": {"the saddle": "Ru49 1.38 0.75 12.36; Ru50 -0.02 3.16 12.35; Ru61 -1.40 0.75 12.33; C65 -0.31 3.23 16.35; C66 0.69 2.22 15.83; S67 0.28 1.73 14.09; H68 -0.05 3.52 17.37; H69 -0.32 4.12 15.72; H70 -1.32 2.82 16.37; H71 1.69 2.62 15.73; H72 0.72 1.29 16.41; H73 -0.93 1.05 14.43", "the path's end": "Ru49 1.40 0.75 12.35; Ru50 0.00 3.19 12.35; Ru57 -4.08 0.79 12.32; Ru60 -2.71 -1.58 12.32; Ru61 -1.39 0.76 12.39; C65 -1.52 2.47 16.07; C66 -0.26 1.68 15.79; S67 0.04 1.60 13.98; H68 -1.69 2.51 17.15; H69 -1.42 3.49 15.70; H70 -2.39 2.01 15.60; H71 0.64 2.13 16.21; H72 -0.33 0.63 16.11; H73 -2.69 0.01 13.41"}}, {"sort": "a reaction in which its S–H bond parts", "equation": "EtSH → C₂H₅S* + H*", "reacting_bonds": {"where_the_path's_search_began": "as in a pose that reacted while it was relaxed", "bonds_to_break": ["S67–H73"], "pairs_that_the_search_drew_together": ["S67–Ru61", "H73–Ru61"]}, "outcome": "One saddle was found on the path.", "values": [{"quantity": "barrier, from the bound molecule to the highest saddle", "eV": {"r²SCAN+rVV10": 0.18, "optB88-vdW": 0.22, "rev-vdW-DF2": 0.19, "RPBE": 0.16}, "agreement": "The slab's 3 methods with dispersion span 0.04 eV, or 22% of r²SCAN+rVV10's value."}, {"quantity": "energy of the highest saddle, from the reactants apart", "eV": {"r²SCAN+rVV10": -1.76, "optB88-vdW": -1.38, "rev-vdW-DF2": -1.5, "RPBE": -0.54}, "agreement": "The slab's 3 methods with dispersion agree on the sign, and span 0.38 eV, or 22% of r²SCAN+rVV10's value. RPBE, without dispersion, has the same sign as r²SCAN+rVV10."}, {"quantity": "reaction energy with all the products on the surface, from the reactants apart", "eV": {"r²SCAN+rVV10": -3.37, "optB88-vdW": -2.86, "rev-vdW-DF2": -3.01, "RPBE": -1.98}, "agreement": "The slab's 3 methods with dispersion agree on the sign, and span 0.51 eV, or 15% of r²SCAN+rVV10's value. RPBE, without dispersion, has the same sign as r²SCAN+rVV10."}], "states": [{"state": "the saddle", "is": "a saddle", "energy_eV": -1.76, "lengths_Å": {"S67–H73": 1.42, "S67–Ru61": 2.62, "H73–Ru61": 2.17}, "imaginary_wavenumber_per_cm": 109, "bonded_neighbours_Å": {"Ru61": "9 Ru at 2.57 to 2.78, S67 2.62", "S67": "H73 1.42, C66 1.85, Ru50 2.27, Ru49 2.28, Ru61 2.62", "H73": "S67 1.42"}, "bader_charges_e": {"Ru61": -0.03, "S67": -0.15, "H73": -0.03, "sum over the atoms from the gas": -0.04}, "work_function_eV": 3.99, "dipole_e_Å": 0.66, "other_bonds_since_the_reactants": "Ru49–S67 and Ru50–S67 formed"}, {"state": "the path's end", "is": "a minimum", "energy_eV": -3.37, "lengths_Å": {"S67–H73": 3.21, "S67–Ru61": 2.29, "H73–Ru61": 1.82}, "bonded_neighbours_Å": {"Ru61": "H73 1.82, S67 2.29, 9 Ru at 2.62 to 2.79", "S67": "C66 1.84, Ru50 2.27, Ru61 2.29, Ru49 2.29", "H73": "Ru61 1.82, Ru60 1.93, Ru57 1.93"}, "bader_charges_e": {"Ru61": 0.14, "S67": -0.37, "H73": -0.28, "sum over the atoms from the gas": -0.51}, "work_function_eV": 4.19, "dipole_e_Å": 0.55, "other_bonds_since_the_reactants": "Ru49–S67, Ru50–S67, Ru57–H73 and Ru60–H73 formed"}]}, {"sort": "scission of one of its C–H bonds", "equation": "EtSH → C₂H₅S* + H*, by C–H scission", "reacting_bonds": {"where_the_path's_search_began": "at a C bonded to one C, two H and one S, with the molecule's H brought to a Ru atom bonded to nine Ru, and its C to a Ru atom bonded to nine Ru", "bonds_to_break": ["C66–H71"], "pairs_that_the_search_drew_together": ["H71–Ru51", "C66–Ru56"]}, "outcome": "One saddle was found on the path. The product has a lower form, which a learned potential found and DFT relaxed, and the way to it wasn't calculated. The reaction energy is that form's.", "doubts": ["Some of these results are doubtful; see the notes after them."], "values": [{"quantity": "barrier, from the bound molecule to the highest saddle", "eV": {"r²SCAN+rVV10": 0.57, "optB88-vdW": 0.7, "rev-vdW-DF2": 0.59, "RPBE": 0.85}, "agreement": "The slab's 3 methods with dispersion span 0.13 eV, or 23% of r²SCAN+rVV10's value."}, {"quantity": "energy of the highest saddle, from the reactants apart", "eV": {"r²SCAN+rVV10": -1.37, "optB88-vdW": -0.9, "rev-vdW-DF2": -1.1, "RPBE": 0.15}, "agreement": "The slab's 3 methods with dispersion agree on the sign, and span 0.47 eV, or 34% of r²SCAN+rVV10's value. RPBE, without dispersion, has the opposite sign to r²SCAN+rVV10."}, {"quantity": "reaction energy with all the products on the surface, from the reactants apart", "eV": {"r²SCAN+rVV10": -2.23, "optB88-vdW": -1.72, "rev-vdW-DF2": -1.9, "RPBE": -0.6}, "agreement": "The slab's 3 methods with dispersion agree on the sign, and span 0.51 eV, or 23% of r²SCAN+rVV10's value. RPBE, without dispersion, has the same sign as r²SCAN+rVV10."}], "states": [{"state": "the saddle", "is": "a saddle", "energy_eV": -1.37, "lengths_Å": {"C66–H71": 1.45, "H71–Ru51": 3.88, "C66–Ru56": 2.3}, "imaginary_wavenumber_per_cm": 893, "bonded_neighbours_Å": {"Ru51": "S67 2.29, 9 Ru at 2.61 to 2.76", "Ru56": "H71 1.67, C66 2.30, 9 Ru at 2.64 to 2.77, S67 2.72", "C66": "H72 1.09, C65 1.51, S67 1.81, Ru56 2.30", "H71": "Ru56 1.67"}, "bader_charges_e": {"Ru51": 0.02, "Ru56": 0.07, "C66": -0.21, "H71": -0.01, "sum over the atoms from the gas": -0.16}, "work_function_eV": 4.11, "dipole_e_Å": 0.59, "other_bonds_since_the_reactants": "Ru51–S67, Ru55–S67 and Ru56–S67 formed"}, {"state": "the settled product", "bonded_neighbours_Å": {"Ru51": "S67 2.31, 9 Ru at 2.60 to 2.76", "Ru56": "C66 2.17, 9 Ru at 2.61 to 2.76, S67 2.75", "C66": "H72 1.09, C65 1.51, S67 1.79, Ru56 2.17", "H71": "Ru53 1.89, Ru54 1.90, Ru58 1.90"}, "bader_charges_e": {"Ru51": 0.03, "Ru56": 0.13, "C66": -0.24, "H71": -0.29}, "work_function_eV": 4.32, "dipole_e_Å": 0.47}], "notes_on_the_results": {"doubts": ["Another proposed path, which might be lower, came to nothing in DFT. It reacted in another way first."]}}], "other_sorts_that_were_searched": [{"sort": "scission of its C–S bond", "equation": "EtSH → SH* + C₂H₅*", "outcome": "The potential ranked it behind those above, so DFT didn't follow it."}], "rates": {"about": "Rates are by transition-state theory, from each named method's energies on r²SCAN+rVV10's structures, with a value for each temperature. The spread is the range of the methods' logarithms. rev-vdW-DF2 and optB88-vdW are close kin, so their agreement shows little. Gases are ideal, with their translation, rigid rotation, symmetry number and spin. Calculated vibrations are r²SCAN+rVV10's harmonic ones, of the whole molecule and of the surface's light atoms that it engages. A small imaginary one counts as real, and any under 50 cm⁻¹ is raised to that. Estimated vibrations come from a rule of ours, which turns a gas's rigid motions into soft vibrations and is fitted to calculated ones, so their prefactors are only typical ones. On 919 calculated states, most of them outside that fit, it misses the free energy's thermal part by 12% on average (about 13-fold in a rate at 280 °C), and by far more with bulky ligands, so it's shifted to match a like calculated state where there is one. Every site is taken to cover 0.2 nm², to match the calculated one, to ignore its neighbours and to trap each molecule that strikes it while it's empty. Desorption follows from that by detailed balance. “At once” marks a constant over kT/h, about 10¹³ s⁻¹, where this theory fails and no spread is given. A reaction's rate is how fast an unreacted site is converted for good, if that were its only reaction. A product can fall back until its by-product leaves, or until a further step uses it up, which is assumed to take a second. Only the time that a site spends unreacted is counted, so a rate can exceed that step's. An H atom that splits off an arriving molecule on a metal is assumed not to return. The rate includes the wait for a molecule, so it can't exceed the collisions, and methods that all reach that limit may still differ on the barrier. Tunnelling, other conformers and a weakly bound molecule's free gliding are left out, so the spread isn't the whole error. These are single steps on an ideal face, and not rates of growth.", "celsius": [150, 250, 350, 450], "gas_pressure_Pa": 10, "log10_collisions_with_a_site_per_second": [4.5, 4.5, 4.4, 4.4], "the_whole_molecule": {"vibrations": "calculated", "entropy_of_adsorption_J_per_mol_K_at_250_C_and_1_bar": -174, "desorption": {"log10_prefactor_per_second_at_250_C": 17.4, "arrhenius_activation_energy_eV_at_250_C": {"r²SCAN+rVV10": 1.85, "rev-vdW-DF2": 1.6, "optB88-vdW": 1.51}, "log10_rate_constant_per_second": {"r²SCAN+rVV10": [-4.7, -0.4, 2.4, 4.4], "rev-vdW-DF2": [-1.7, 2.0, 4.4, 6.2], "optB88-vdW": [-0.7, 2.8, 5.1, 6.8], "spread": [4.0, 3.2, 2.7, 2.4]}}, "log10_share_of_sites_taken_if_it_did_not_react": {"r²SCAN+rVV10": [0.0, 0.0, 0.0, -0.3], "rev-vdW-DF2": [0.0, 0.0, -0.3, -1.8], "optB88-vdW": [0.0, 0.0, -0.8, -2.4], "spread": [0.0, 0.0, 0.8, 2.1]}}, "reactions": [{"equation": "EtSH → SEt* + H*, by S–H scission", "vibrations": "calculated and estimated", "over_its_transition_state_from_the_bound_molecule": {"log10_prefactor_per_second_at_250_C": 12.5, "arrhenius_activation_energy_eV_at_250_C": {"r²SCAN+rVV10": 0.15, "rev-vdW-DF2": 0.16, "optB88-vdW": 0.19}, "log10_rate_constant_per_second": {"r²SCAN+rVV10": [10.8, 11.1, 11.4, 11.5], "rev-vdW-DF2": [10.7, 11.0, 11.3, 11.5], "optB88-vdW": [10.3, 10.7, 11.0, 11.2], "spread": [0.5, 0.4, 0.4, 0.3]}}, "log10_reverse_rate_constant_per_second": {"r²SCAN+rVV10": [-6.8, -3.1, -0.5, 1.3], "rev-vdW-DF2": [-5.6, -2.1, 0.3, 2.0], "optB88-vdW": [-5.2, -1.8, 0.6, 2.2], "spread": [1.6, 1.3, 1.1, 0.9]}, "log10_chance_that_a_colliding_molecule_reacts_before_it_leaves": {"r²SCAN+rVV10": [0.0, 0.0, 0.0, 0.0], "rev-vdW-DF2": [0.0, 0.0, 0.0, 0.0], "optB88-vdW": [0.0, 0.0, 0.0, 0.0], "spread": [0.0, 0.0, 0.0, 0.0]}, "log10_rate_per_site_per_second_if_it_were_the_only_reaction": {"r²SCAN+rVV10": [4.5, 4.5, 4.4, 4.4], "rev-vdW-DF2": [4.5, 4.5, 4.4, 4.4], "optB88-vdW": [4.5, 4.5, 4.4, 4.4], "spread": [0.0, 0.0, 0.0, 0.0]}}, {"equation": "EtSH → C₂H₅S* + H*", "vibrations": "calculated", "over_its_transition_state_from_the_bound_molecule": {"log10_prefactor_per_second_at_250_C": 12.5, "log10_rate_constant_per_second": {"r²SCAN+rVV10": [10.8, 11.1, 11.3, 11.5], "rev-vdW-DF2": [10.7, 11.0, 11.3, 11.4], "optB88-vdW": [10.3, 10.7, 11.0, 11.2], "spread": [0.5, 0.4, 0.3, 0.3]}}, "log10_rate_per_site_per_second_if_it_were_the_only_reaction": {"r²SCAN+rVV10": [4.5, 4.5, 4.4, 4.4], "rev-vdW-DF2": [4.5, 4.5, 4.4, 4.4], "optB88-vdW": [4.5, 4.5, 4.4, 4.4], "spread": [0.0, 0.0, 0.0, 0.0]}}, {"equation": "EtSH → C₂H₅S* + H*, by C–H scission", "note": "By r²SCAN+rVV10 at 150 °C its H could return within a second, so its rate holds only if that H is carried off.", "vibrations": "calculated and estimated", "over_its_transition_state_from_the_bound_molecule": {"log10_prefactor_per_second_at_250_C": 12.5, "log10_rate_constant_per_second": {"r²SCAN+rVV10": [6.8, 7.9, 8.6, 9.2], "rev-vdW-DF2": [6.5, 7.7, 8.4, 9.0], "optB88-vdW": [5.2, 6.6, 7.5, 8.2], "spread": [1.6, 1.3, 1.1, 1.0]}}, "log10_rate_per_site_per_second_if_it_were_the_only_reaction": {"r²SCAN+rVV10": [4.5, 4.5, 4.4, 4.4], "rev-vdW-DF2": [4.5, 4.5, 4.4, 4.4], "optB88-vdW": [4.4, 4.5, 4.4, 4.4], "spread": [0.1, 0.0, 0.0, 0.0]}}]}, "run_times": ["placing of the adsorbate's starts, by geometry alone: 4 s on 4 vCPUs (AMD EPYC).", "relaxations with a learned potential, and not DFT, 2 runs (73 atoms): 2 to 27 s each on one shared H100.", "anneals by molecular dynamics, and relaxations with a learned potential, and not DFT, 4 runs (73 atoms): 25 to 60 s each on one shared H100.", "search for poses with the learned potential PET-MAD-S 1.6.0 and D3 (73 atoms): 643 s on 16 vCPUs (AMD EPYC).", "r²SCAN+rVV10 relaxation, with the learned potential PET-MAD choosing the steps, 9 runs (64 to 73 atoms): 82 to 431 s each on 16 vCPUs (AMD EPYC).", "r²SCAN+rVV10 single point, with a search for lower electronic states, 13 runs (64 to 73 atoms): 472 to 1,316 s each on 16 vCPUs (AMD EPYC, Intel Xeon).", "r²SCAN+rVV10 relaxation of a molecule in the DFT code, with the learned potential PET-MAD choosing the steps (9 atoms): 22 s on 8 vCPUs (AMD EPYC).", "r²SCAN+rVV10 single point of a molecule in the DFT code, with a search for lower electronic states (9 atoms): 23 s on 8 vCPUs (AMD EPYC).", "search for the step's paths with the learned potential PET-MAD and D3(BJ), 3 runs (73 atoms): 1,331 to 1,667 s each on 16 vCPUs (AMD EPYC, Intel Xeon).", "r²SCAN+rVV10 search for saddles and their ends in the DFT code, with the learned potential PET-MAD choosing the steps, 3 runs (73 atoms): 2,518 to 3,654 s each on 16 vCPUs (AMD EPYC).", "rev-vdW-DF2 single point of a molecule in the DFT code, with a search for lower electronic states (9 atoms): 14 s on 8 vCPUs (AMD EPYC).", "optB88-vdW single point of a molecule in the DFT code, with a search for lower electronic states (9 atoms): 15 s on 8 vCPUs (AMD EPYC).", "RPBE single point of a molecule in the DFT code, with a search for lower electronic states (9 atoms): 9 s on 8 vCPUs (AMD EPYC).", "rev-vdW-DF2 single point, with a search for lower electronic states, 3 runs (64 to 73 atoms): 245 to 339 s each on 16 vCPUs (AMD EPYC).", "optB88-vdW single point, with a search for lower electronic states, 3 runs (64 to 73 atoms): 218 to 410 s each on 16 vCPUs (AMD EPYC).", "RPBE single point, with a search for lower electronic states, 3 runs (64 to 73 atoms): 215 to 405 s each on 16 vCPUs (AMD EPYC).", "rev-vdW-DF2 single points on 3 structures in the DFT code, with a search for lower electronic states, 3 runs (73 atoms): 690 to 1,031 s each on 16 vCPUs (AMD EPYC).", "optB88-vdW single points on 3 structures in the DFT code, with a search for lower electronic states, 3 runs (73 atoms): 735 to 1,005 s each on 16 vCPUs (AMD EPYC).", "RPBE single points on 3 structures in the DFT code, with a search for lower electronic states, 3 runs (73 atoms): 627 to 1,110 s each on 16 vCPUs (AMD EPYC).", "r²SCAN+rVV10 force constants by finite differences in the DFT code, 4 runs (73 atoms): 1,755 to 2,924 s each on 16 vCPUs (AMD EPYC, Intel Xeon).", "r²SCAN+rVV10 force constants by finite differences in the DFT code (9 atoms): 149 s on 8 vCPUs (AMD EPYC)."]}